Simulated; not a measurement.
{"formula": "Fr2RaP2O6", "space_group": "R-3m", "property": "electric field gradients and quadrupole couplings", "method": {"name": "r²SCAN", "program": "dft", "known_error": "In our tests on 74 crystals, 83 quadrupole couplings of various elements lay typically 10% from the measured ones, and within 25% four times in five, though small ones can be far off."}, "notes": ["The gradients are for atoms at rest. Vzz is the tensor's principal value of largest size. A coupling is the size of eQVzz/h, for the isotope's tabulated quadrupole moment Q (Stone, IAEA, INDC(NDS)-0833, 2021).", "We haven't compared a gradient at Fr and Ra with measurement, so the known error doesn't cover it.", "The values leave out spin–orbit coupling.", "The remaining notes are on the crystal's structure and ground state.", "Nearly all the compounds of Fr and Ra from which the hull is built are copies of like elements' compounds, so a missing competing phase is likelier than usual.", "The gap in r²SCAN is typically 20 to 30% too narrow, by our tests."], "values": {"sites": {"Fr": {"Vzz_1e21_V_per_m2": 20.1, "asymmetry": 0.0}, "Ra": {"Vzz_1e21_V_per_m2": 11.8, "asymmetry": 0.0}, "P": {"Vzz_1e21_V_per_m2": -0.66, "asymmetry": 0.0}, "O": {"Vzz_1e21_V_per_m2": 7.33, "asymmetry": 0.27, "Vzz_axis": "towards a neighbouring P", "isotope": "17O", "quadrupole_coupling_size_MHz": 4.54, "highest_NQR_line_MHz": 1.34}}}, "structure": {"cell": {"a": 6.471, "c": 18.497}, "sites": [["Fr", "6c", 0, 0, 0.2305], ["Ra", "3a", 0, 0, 0], ["P", "6c", 0, 0, 0.4406], ["O", "18h", 0.1313, 0.8687, 0.5834]], "relaxed_in": "r²SCAN", "starting_structure": "a guess, made by putting other elements into another crystal's structure, with its cell estimated from like compounds, by learned potentials and a fit to DFT's volumes"}, "ground_state": {"method": "r²SCAN", "program": "dft", "energy_above_hull_meV_per_atom": 10, "magnetic_order": "none"}, "notes_on_the_results": {"notes": ["By Löwdin's projections, O's p orbital along the axis of Vzz holds 1.56 electrons, and the two across it 1.79 each on average. These counts move charge from anions to cations, so they compare only between sites with like neighbours, and to about 0.03 electron. In our tests such counts followed large changes of a gradient, but not always those of about 10%."]}, "run_times": {"this_property": ["r²SCAN single point with electric field gradients (11 atoms, 200 k-points): 23 s on 4 vCPUs (Intel Xeon).", "r²SCAN single point (11 atoms, 200 k-points): 31 s on 4 vCPUs (Intel Xeon).", "Together these used 3.6 vCPU-minutes."]}}